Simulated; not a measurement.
{"formula": "K2AlF5", "space_group": "P4/mmm", "property": "refractive index and optical absorption", "method": {"name": "r²SCAN by independent particles, moved to HSE06's gap, without excitons, local fields, phonons or spin–orbit coupling", "program": "dft", "known_error": "In our tests on 54 crystals with direct gaps over 1.2 eV, it missed the refractive index measured below the gap by 3% on average, while Abbe numbers were about a quarter too high, and absorption near the edge was often only half the measured."}, "notes": ["The onsets rest on HSE06's gap, which is too narrow in such halides, and leave out excitons, which lower a real edge and so take back part of that error. In our tests on five, that gap lay from 1.5 eV under the measured edge of absorption to 0.3 above it.", "The remaining notes are on the crystal's structure and ground state.", "A real form can lie above another if it is made at high pressure or temperature. DFT can also misrank two forms, as r²SCAN puts rutile above anatase, and hcp Co above bcc.", "The gap of a halide in r²SCAN is typically 25 to 35% too narrow, by our tests."], "caution": "The crystal's structure or ground state is in some doubt; see the notes after the results.", "structure": {"cell": {"a": 5.901, "c": 3.69}, "sites": [["K", "2e", 0, 0.5, 0.5], ["Al", "1a", 0, 0, 0], ["F", "1b", 0, 0, 0.5], ["F", "4j", 0.2142, 0.2142, 0]], "relaxed_in": "r²SCAN", "starting_structure": "a measured one from the Crystallography Open Database"}, "values": {"refractive_index_at_long_wavelengths": 1.35, "electronic_permittivity": 1.82, "refractive_index_at_589_nm": 1.35, "refractive_index_at_589_nm_by_polarisation": {"across c": 1.35, "along c": 1.36}, "birefringence_at_long_wavelengths": 0.007, "birefringence_at_589_nm": 0.008, "abbe_number": 130, "onset_of_direct_absorption_at_1_per_μm_eV": 9.19, "onset_above_band_gap_eV": 0.53, "onset_of_direct_absorption_at_10_per_μm_eV": 10.67, "direct_absorption_at_589_nm_per_μm": 0, "efficiency_of_an_ideal_solar_cell_0.5_μm_thick_by_direct_absorption_percent": 0.0}, "ground_state": {"method": "r²SCAN", "program": "dft", "energy_above_hull_meV_per_atom": 10, "magnetic_order": "none"}, "notes_on_the_results": {"notes": ["Every transition is moved up by 1.22 eV, which makes the least direct gap 8.70 eV, as in HSE06. The band gap in HSE06 is 8.66 eV, and without phonons nothing is absorbed between the two.", "The transition across r²SCAN's least direct gap, at Γ, is forbidden or nearly so: its Kane energy 2|p|²/m is under 0.01 eV. The first transition at that point whose mean Kane energy is 1 eV or more lies 0.47 eV higher.", "Direct absorption that is under 1 per μm, but can still matter in a thick piece, begins at the least direct gap of 8.70 eV.", "Some polarisation reaches 1 per μm at 9.18 eV, and at 9.35 eV all of them do, a spread of 0.17 eV. By axis, it is first reached at 9.18 eV across c and 9.35 eV along c.", "Up to 16 eV, the mean ε₂, smoothed, has peaks of 1.7 at 13.6 eV and 0.97 at 15.6 eV.", "The remaining notes are on the crystal's structure and ground state.", "The crystal lies 10 meV per atom above another structure of this formula, one built by analogy with a form of K₂FeF₅, in space group Pnma."]}, "run_times": {"this_property": ["HSE06 single point with band energies (8 atoms, 54 k-points, bands at 6 k-points): 9 s on 16 vCPUs (AMD EPYC).", "r²SCAN single point with independent-particle optics, 2 runs (8 atoms, 128 k-points): 6 s (1 k-point for the optics, 20 empty bands) and 42 s (31 empty bands) on 4 vCPUs (AMD EPYC).", "Together these used 5.6 vCPU-minutes."]}}